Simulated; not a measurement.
{"formula": "CaYV2O6", "space_group": "Pc", "property": "band gap and magnetic moments under pressure", "method": {"name": "r²SCAN+U (U = 1 eV on V), from cells of slightly less and more volume with the shape and atoms relaxed, at 0 K", "program": "dft", "known_error": "In our tests of r²SCAN on nine mostly stiff crystals without moments, the gap's dE/d ln V was on average 1.0 eV from the measured one and its dE/dP 7 meV per GPa, though a soft crystal's error per GPa can be many times that, and those tests say nothing of a magnet's slopes."}, "notes": ["The remaining notes are on the crystal's structure and ground state.", "In our tests on oxides, the gap in r²SCAN with a U missed measured ones by 0.5 eV on average, and was about as often too wide as too narrow.", "r²SCAN+U can choose the wrong magnetic order, or give one to a crystal that really has none."], "values": {"gap_slope_with_pressure_meV_per_GPa": -11.1, "gap_slope_with_log_volume_eV": 2.11, "least_direct_gap_slope_with_log_volume_eV": 2.24, "log_moment_slope_with_log_volume": 0.33, "hydrostatic_bulk_modulus_GPa": 190}, "structure": {"cell": {"a": 5.266, "b": 5.505, "c": 9.222, "beta": 124.51}, "sites": [["Ca", "2a", 0, 0.1959, 0], ["Y", "2a", 0.4748, 0.3154, 0.4988], ["V", "2a", 0.2383, 0.2458, 0.7497], ["V", "2a", 0.7383, 0.2465, 0.2491], ["O", "2a", 0.0943, 0.0535, 0.3006], ["O", "2a", 0.3959, 0.4566, 0.202], ["O", "2a", 0.4809, 0.0632, 0.7007], ["O", "2a", 0.573, 0.2805, 0.999], ["O", "2a", 0.8857, 0.2219, 0.4989], ["O", "2a", 0.9972, 0.4462, 0.7916]], "relaxed_in": "r²SCAN+U (U = 1 eV on V)", "starting_structure": "a guess, made by putting other elements into another crystal's structure, and relaxing or resizing it with learned potentials"}, "ground_state": {"method": "r²SCAN+U", "program": "dft", "energy_above_hull_meV_per_atom": 6, "band_gap_eV": 0.73, "magnetic_order": "antiferromagnetic"}, "notes_on_the_results": {"notes": ["With 2% less and more volume (steps of 0.02 in ln V), and the shape and atoms relaxed, in the same magnetic order, the pressure changes by +3.97 and −3.62 GPa, which is a bulk modulus of 190 GPa. Each 1% of volume changes a by 0.31%, b by 0.36% and c by 0.31%, and the angles too.", "The r²SCAN+U gap changes by −41 meV when squeezed and by +43 meV when stretched, so dE/d ln V is 2.11 eV and dE/dP is −11.1 meV per GPa.", "The least direct gap changes by −44 meV when squeezed and by +46 meV when stretched, so its dE/d ln V is 2.24 eV and its dE/dP is −11.8 meV per GPa.", "The integral of the spin density's size, which is 0.32 μB per atom, changes by −0.65% when squeezed and by +0.65% when stretched, so d ln m/d ln V is 0.33.", "The remaining notes are on the crystal's structure and ground state.", "The crystal's structure is within 0.1 Å of space group Pmn2_1.", "The crystal lies 6 meV per atom above another structure of this formula, one built by analogy with a form of CaNdMn₂O₆, in space group P2_1."]}, "run_times": {"this_property": ["r²SCAN+U relaxation in a fixed cell, 7 runs (20 atoms, 200 k-points, spin-polarised): from 65 s (1 step) to 4.0 min (7 steps) on 16 vCPUs (AMD EPYC), summing to 20 min.", "r²SCAN+U single point with band energies, 3 runs (20 atoms, 200 k-points, spin-polarised): from 63 s (bands at 80 k-points) to 84 s (bands at 96 k-points) on 16 vCPUs (AMD EPYC), summing to 3.7 min.", "Together these used 6.3 vCPU-hours."]}}